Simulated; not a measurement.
{"formula": "Li(O2)4", "space_group": "R-3m", "property": "magnetic moments under pressure", "method": {"name": "r²SCAN, from cells of slightly less and more volume with the shape and atoms relaxed, at 0 K", "program": "dft", "known_error": "In our tests of r²SCAN on three strongly magnetic metals, the net moment's fall with pressure was within 12% of the measured one in two of them, but three times too small in YFe₂, and in 29 crystals whose d ln m/d ln V was 1 or more, another meta-GGA found no magnetic order in half, and typically differed by a factor of two in the rest."}, "notes": ["The remaining notes are on the crystal's structure and ground state.", "r²SCAN can give a metal moments that are too large, or that the real one lacks, and can choose the wrong order."], "caution": "The crystal's structure or ground state is in some doubt; see the notes after the results.", "structure": {"cell": {"a": 5.764, "c": 11.387}, "sites": [["Li", "3a", 0, 0, 0], ["O", "6c", 0, 0, 0.4472], ["O", "18h", 0.1661, 0.8339, 0.7789]], "relaxed_in": "r²SCAN", "starting_structure": "a calculated one from the Materials Project"}, "values": {"log_moment_slope_with_log_volume": 0.18, "hydrostatic_bulk_modulus_GPa": 19.0}, "ground_state": {"method": "r²SCAN", "program": "dft", "energy_above_hull_meV_per_atom": 56, "magnetic_order": "ferrimagnetic", "kind_of_order_is_decided_in_this_method": false}, "notes_on_the_results": {"notes": ["With 2% less and more volume (steps of 0.02 in ln V), and the shape and atoms relaxed, in the same magnetic order, the pressure changes by +0.40 and −0.36 GPa, which is a bulk modulus of 19.0 GPa. Each 1% of volume changes a by 0.39% and c by 0.22%.", "The integral of the spin density's size, which is 0.77 μB per atom, changes by −0.37% when squeezed and by +0.35% when stretched, so d ln m/d ln V is 0.18. The net moment doesn't change.", "The remaining notes are on the crystal's structure and ground state.", "The crystal's relaxation began in space group Cm with 9 atoms in the primitive cell, and ended within 0.03 Å of the higher symmetry of space group R-3m.", "The magnetic order is undecided, since the lowest states are too close to rank with confidence.", "The crystal's O₂ or O₃ groups have unpaired electrons, which r²SCAN spreads into a band. The superoxides of K, Rb and Cs are really insulators (Kováčik et al., 2012, arXiv:1206.1423), and this crystal may well be one too."]}, "run_times": {"this_property": ["r²SCAN relaxation in a fixed cell, 7 runs (9 atoms, 384 k-points, spin-polarised): from 15 s (2 steps) to 25 s (5 steps) on 16 vCPUs (AMD EPYC), summing to 2.2 min."]}}